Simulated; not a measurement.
{"step": "In–O + H₂ → In–H + H–O", "site": "one of the stack's own In–O bonds", "place": "2.3 Å into the amorphous In₃GaZn₂O₈ from interface 1, amorphous In₃GaZn₂O₈ under amorphous HfO₂", "stack": "amorphous HfO₂ on amorphous In₃GaZn₂O₈", "series": ["the reactions of one bond (at In28–O78, one of the stack's own In–O bonds) in a stack of amorphous HfO₂ on amorphous In₃GaZn₂O₈, by the reagent", "the step X–Y + H₂ → X–H + H–Y (X and Y are the bond's own atoms), at the bonds of one interface in a stack of amorphous HfO₂ on amorphous In₃GaZn₂O₈, at interface 1, amorphous In₃GaZn₂O₈ under amorphous HfO₂"], "model": "The clean cell has 260 atoms and is 11.0 × 11.0 Å in the plane. It repeats 14 Å of amorphous In₃GaZn₂O₈ and 12 Å of amorphous HfO₂, with no vacuum. The periodic stack has 14 Å of amorphous In₃GaZn₂O₈ and 12 Å of amorphous HfO₂, with two abrupt interfaces and no hydrogen. Both glasses were melted and quenched together, with walls to keep their cations from mixing, on the learned potential NEP89, and then annealed on the learned potential PET-MAD, while a restraint kept the layers from polarising along the normal. This one was chosen from 8 that r²SCAN relaxed, by their energies, gaps, built-in fields and odd coordinations. It was quenched as InGaZnO₄, and In then replaced half of the Ga, evenly in depth and on the sites with more neighbours. r²SCAN aged it by keeping whichever of 812 local disturbances lowered it, and relaxed its atoms and its period at a fixed area. The glass rearranged on that replacement, with atoms moving by up to 2.3 Å, so a site may have other neighbours than in the InGaZnO₄ stack. The disorder of so small a cell leaves a built-in field of about 0.4 V/nm in the amorphous In₃GaZn₂O₈, in r²SCAN. It is one model of many possible local structures.", "method": "Plane-wave PAW DFT in our DFT code, with waves that fade out about a cutoff of 510 eV and end at 561, the one k-point (¼, ¼, ¼) and 0.01 eV of Gaussian smearing. A model of springs sketched routes for this step, with its possible partners and the sides from which they meet. PET-MAD and another learned potential followed those, and proposed 3 routes. The meta-GGA r²SCAN took a single point at each one's top, and relaxed the ends of each, with all atoms free in a fixed lattice. It ran a climbing-image nudged elastic band of five inner images on 2 of them, and the one with about the lowest top is given, with a preference for the named bonds and for low ends. The screened hybrid HSE06 then relaxed that route's ends and band again. The values in the double range-separated hybrid HISS are single points on HSE06's structures. The values in r²SCAN+rVV10 and the GGA RPBE are single points on r²SCAN's structures. The periodic images of each stage's fitted dipole are removed by this study's own model of layered dielectrics. Every functional's start, top and end were solved with a search for lower electronic states. This is one step at one site of one model, and another mechanism can be lower. The energies have no vibrations, tunnelling or temperature.", "known_errors": "Against 10 measured activation energies of H₂'s reaction with dangling bonds and of the H's loss, with zero-point terms, HSE06 was 0.35 eV off on average (16% of their size). That missed our marks, but beat predicting no change between like cases. The others' mean misses were: HISS 0.36 eV (17%), r²SCAN 0.39 eV (18%). At the Si and Ge of a channel, its barriers counted from H₂ in the gas were on average 0.33 eV too low (21%), and its energies to free an H atom 0.48 eV too high (18%). Some of the measured barriers count from H₂ dissolved in the oxide, which could move that first error by 0.1 eV (6%) either way. Those are all in Si, SiGe, SiC or SiO₂, and no other material's, passivant's or step's energy was checked. In 162 cases drawn at random, a wider search from another seed found a top over 0.1 eV lower in r²SCAN for 11, by up to 1.05 eV (65% of its barrier). In 124 cases, VASP's r²SCAN barrier on the same structures differed by 0.01 eV on average (0.9%).", "notes": ["In HSE06 and r²SCAN no part of the molecule ends on the bond's own In28.", "The two paths differ in whether Ga20–O218 and In5–O218 change, so some of the functionals' spread may come from that."], "conventions": "The reaction energy is the end's less the start's. Each is this route's own local minimum, with the reactants or the products side by side, and their lowest form can lie well under it. Atoms keep their numbers in the clean stack, but for added ones and the site's own H, which follow those, and z runs across the layers. Each near atom is given in one periodic image, so a bond may cross the cell's edge. An IAO charge is an atom's charge in our DFT code's intrinsic atomic orbitals.", "bonds_in_HSE06": {"broken": ["In2–O78", "In5–O195", "Ga20–O218", "In28–O78", "H261–H262"], "formed": ["In2–H261", "In3–O78", "In5–O218", "Ga11–H261", "O78–H262", "Hf144–O195"]}, "barrier_eV": {"HSE06": 1.05, "HISS": 1.13, "r²SCAN": 1.08, "r²SCAN+rVV10": 1.09, "RPBE": 1.13}, "reverse_barrier_eV": {"HSE06": 0.39, "HISS": 0.4, "r²SCAN": 0.39, "r²SCAN+rVV10": 0.41, "RPBE": 0.59}, "reaction_energy_eV": {"HSE06": 0.66, "HISS": 0.73, "r²SCAN": 0.69, "r²SCAN+rVV10": 0.68, "RPBE": 0.54}, "eV over the neutral site alone and H₂ in the gas": {"start": {"HSE06": 0.54, "HISS": 0.46, "r²SCAN": 0.43, "r²SCAN+rVV10": 0.3, "RPBE": 0.92}, "top": {"HSE06": 1.59, "HISS": 1.59, "r²SCAN": 1.51, "r²SCAN+rVV10": 1.38, "RPBE": 2.05}, "end": {"HSE06": 1.19, "HISS": 1.19, "r²SCAN": 1.12, "r²SCAN+rVV10": 0.98, "RPBE": 1.46}}, "agreement_of_the_functionals": {"spread_of_the_barrier": "0.08 eV, or 8% of HSE06's barrier", "all_give_the_reaction_energy_one_sign": true}, "paths": {"HSE06": {"distance_along_it_angstrom": [0.0, 1.24, 2.93, 5.01, 6.37, 8.11, 9.83], "uncorrected_energy_eV": [0.0, 0.17, 0.65, 0.82, 1.05, 0.89, 0.66], "lengths_angstrom": {"In2–O78": [2.1, 2.11, 2.14, 2.13, 2.19, 2.83, 3.6], "In2–H261": [4.7, 4.37, 4.43, 3.65, 2.98, 2.13, 1.95], "In3–O78": [2.78, 2.7, 2.56, 2.26, 2.35, 2.23, 2.17], "In5–O195": [2.42, 2.44, 2.4, 2.38, 2.38, 2.39, 3.06], "In5–O218": [2.63, 2.63, 2.64, 2.7, 2.66, 2.59, 2.26], "Ga11–H261": [3.2, 2.6, 2.58, 2.73, 2.76, 2.64, 1.72], "Ga20–O218": [2.03, 2.03, 2.02, 1.99, 2.01, 2.07, 2.5], "In28–O78": [2.19, 2.22, 2.32, 2.8, 3.03, 3.13, 3.29], "In28–H261": [2.86, 2.88, 2.79, 2.21, 1.87, 1.84, 2.42], "O78–H262": [2.32, 2.74, 2.59, 2.02, 1.24, 0.96, 0.96], "Hf144–O195": [3.06, 3.04, 3.04, 3.03, 3.09, 3.15, 2.53], "H261–H262": [0.74, 0.74, 0.74, 0.75, 0.95, 2.12, 2.56]}}, "r²SCAN": {"distance_along_it_angstrom": [0.0, 1.23, 3.11, 5.45, 6.65, 8.37, 10.1], "uncorrected_energy_eV": [0.0, 0.16, 0.84, 0.7, 1.08, 0.96, 0.7], "lengths_angstrom": {"In2–O78": [2.11, 2.12, 2.14, 2.15, 2.21, 2.83, 3.64], "In2–H261": [4.7, 4.36, 4.29, 3.54, 2.95, 2.13, 1.97], "In3–O78": [2.74, 2.67, 2.51, 2.26, 2.34, 2.23, 2.18], "In5–O195": [2.48, 2.51, 2.46, 2.42, 2.42, 2.43, 3.17], "Ga11–H261": [3.2, 2.6, 2.56, 2.82, 2.77, 2.65, 1.72], "In28–O78": [2.2, 2.22, 2.35, 2.8, 3.03, 3.14, 3.27], "In28–H261": [2.85, 2.89, 2.6, 2.24, 1.86, 1.84, 2.37], "O78–H262": [2.32, 2.72, 2.43, 1.94, 1.23, 0.96, 0.97], "Hf144–O195": [3.04, 3.0, 3.0, 3.01, 3.07, 3.13, 2.53], "H261–H262": [0.74, 0.74, 0.74, 0.76, 0.97, 2.14, 2.55]}}}, "hydrogen's_vibrations_in_r²SCAN": {"moving_atoms_with_all_others_held": ["H261", "H262"], "harmonic_modes_per_cm": {"start": [400, 442, 526, 557, 691, 4334], "top": ["581i", 468, 1246, 1350, 1600, 1828], "end": [631, 824, 853, 914, 1464, 3583], "H₂ in the gas": [4437]}, "zero_point_energy_to_add_eV": {"barrier": {"H": -0.028, "D": -0.02}, "top_over_H₂_in_the_gas": {"H": 0.13, "D": 0.09}, "reverse_barrier": {"H": -0.11, "D": -0.078}, "reaction_energy": {"H": 0.082, "D": 0.058}}}, "rates": {"about": "Estimates as (kT/h) exp(−barrier/kT), with any zero-point term above, and with no entropy or tunnelling. They are for atoms that already lie as at that end, so the supply of a reactant isn't in them. A barrier under 0.15 eV has none, nor has a path with no top between its ends, or an end that is held or that lies over a dip. The isotope ratio is from the harmonic partition functions of the modes above. An error of 0.1 eV is a factor of 18 at 125 °C, and of 6 at 400 °C.", "forward at 125 °C": {"log10_per_second": {"HSE06": 0.0, "HISS": -1.0, "r²SCAN": -0.4, "r²SCAN+rVV10": -0.5, "RPBE": -1.0}, "spread_in_decades": 1.0, "rate_over_that_with_D_for_every_moving_H": 2.1}, "forward at 400 °C": {"log10_per_second": {"HSE06": 5.5, "HISS": 4.9, "r²SCAN": 5.3, "r²SCAN+rVV10": 5.2, "RPBE": 4.9}, "spread_in_decades": 0.6, "rate_over_that_with_D_for_every_moving_H": 2.0}, "reverse at 125 °C": {"log10_per_second": {"HSE06": 9.4, "HISS": 9.2, "r²SCAN": 9.4, "r²SCAN+rVV10": 9.1, "RPBE": 6.8}, "spread_in_decades": 2.6, "rate_over_that_with_D_for_every_moving_H": 2.9}, "reverse at 400 °C": {"log10_per_second": {"HSE06": 11.1, "HISS": 11.0, "r²SCAN": 11.1, "r²SCAN+rVV10": 10.9, "RPBE": 9.6}, "spread_in_decades": 1.5, "rate_over_that_with_D_for_every_moving_H": 2.1}}, "electrons_in_HSE06": {"gap of amorphous In₃GaZn₂O₈, eV": 2.26, "start": {"iao_charges": {"H261": 0.07, "H262": -0.02, "In28": 1.16, "O78": -0.83}}, "top": {"iao_charges": {"H261": -0.14, "H262": 0.21, "In28": 1.05, "O78": -0.8}, "localised orbitals over the valence edge of amorphous In₃GaZn₂O₈": [{"eV": -0.22, "spin": "both", "filling": 1.0, "largest_shares": {"H261": 0.12, "O63": 0.12, "O78": 0.11, "O259": 0.06}}]}, "end": {"iao_charges": {"H261": -0.2, "H262": 0.37, "In28": 1.12, "O78": -0.77}}}, "ends_in_HSE06": {"start": [{"atom": "H261", "bonds_angstrom": {"H262": 0.745}}, {"atom": "H262", "bonds_angstrom": {"H261": 0.745}}, {"atom": "In28", "bonds_angstrom": {"O63": 2.099, "O104": 2.16, "O80": 2.16, "O78": 2.186, "O132": 2.258, "O90": 2.293}}, {"atom": "O78", "bonds_angstrom": {"Ga11": 1.804, "In2": 2.1, "In28": 2.186}, "bond_angles_degrees": [98.6, 109.3, 138.6]}], "end": [{"atom": "H261", "bonds_angstrom": {"Ga11": 1.72, "In2": 1.951}, "bond_angles_degrees": [114.6]}, {"atom": "H262", "bonds_angstrom": {"O78": 0.963}}, {"atom": "In28", "bonds_angstrom": {"O63": 2.057, "O80": 2.143, "O132": 2.148, "O104": 2.153, "O90": 2.228}}, {"atom": "O78", "bonds_angstrom": {"H262": 0.963, "Ga11": 1.965, "In3": 2.171}, "bond_angles_degrees": [104.6, 113.3, 126.7]}]}, "near_atoms_in_HSE06_angstrom": {"start": {"H262": [1.88, -0.01, -1.29], "H261": [2.07, -0.71, -1.1], "O78": [-0.17, 0.54, -0.37], "In28": [-0.61, -1.59, -0.65], "Ga11": [0.8, 1.59, 0.73], "In2": [-2.14, 1.28, -0.47], "O257": [2.25, 0.62, 1.25], "O80": [-0.17, -1.03, -2.69], "O90": [-2.51, -0.55, -1.4], "O104": [1.26, -2.63, -0.34], "O130": [0.17, 1.81, 2.47], "In3": [0.14, 0.96, -3.1], "O91": [-2.94, 0.42, 1.38], "O63": [-1.54, -2.51, 0.99], "O195": [-1.55, 3.09, 0.6], "O249": [-1.48, 2.13, -2.33], "O191": [1.25, 3.22, -0.03], "In5": [-0.37, 3.66, -1.44], "Zn51": [3.9, 0.7, 0.33], "Zn59": [1.27, -2.18, -3.17], "O132": [-1.83, -3.07, -1.83], "Zn48": [-2.02, -1.58, -3.21], "O105": [1.12, 2.89, -2.75], "O188": [2.19, 0.58, -3.81], "O95": [3.86, 1.75, -1.42], "O114": [4.4, -0.81, -0.8], "In34": [3.87, -0.15, -2.83], "O209": [3.14, -2.26, -2.84], "Hf144": [-4.18, 2.07, 1.8], "O218": [-2.83, 4.51, -1.86], "Ga20": [-4.65, 5.28, -2.31]}, "top, those over 0.1 Å from the start": {"H262": [0.0, 0.0, 0.0], "H261": [-0.16, -0.68, 0.65], "O78": [0.08, 1.05, -0.66], "In28": [-0.67, -1.89, -0.68], "Ga11": [0.98, 1.84, 0.73], "O104": [1.31, -2.7, -0.4], "In3": [0.18, 0.98, -3.01], "O63": [-1.73, -2.76, 0.94], "O191": [1.36, 3.45, -0.03], "O132": [-1.91, -3.1, -1.9]}, "end, those over 0.1 Å from the start": {"H262": [1.6, -0.21, -0.99], "H261": [-0.5, 0.4, 0.35], "O78": [1.36, 0.71, -1.18], "In28": [-0.73, -1.79, -0.67], "Ga11": [0.84, 1.46, 0.55], "In3": [0.31, 0.94, -3.07], "O91": [-3.04, 0.35, 1.41], "O195": [-1.92, 2.95, 0.86], "O249": [-1.34, 1.98, -2.21], "O191": [1.05, 3.22, -0.08], "In5": [-0.4, 3.76, -1.67], "O132": [-1.95, -3.08, -1.87], "O105": [1.14, 3.05, -2.89], "O188": [2.28, 0.64, -3.92], "O209": [3.1, -2.1, -2.8], "O218": [-2.57, 4.36, -1.84], "Ga20": [-4.81, 5.33, -2.35]}}, "other_routes_in_r²SCAN": ["Its top lies 0.00 eV over the given one's."], "run_times": ["r²SCAN relaxation in our DFT code (260 atoms): 135 s on 16 vCPUs (AMD EPYC).", "r²SCAN single point with a search for lower states in our DFT code, 4 runs (260 to 262 atoms): 196 to 381 s each on 32 vCPUs (AMD EPYC, Intel Xeon).", "sketches of the reaction's routes from a model of springs: 6 s on 2 vCPUs (AMD EPYC).", "searches for saddles and their ends with a learned potential, and not DFT (262 atoms): 74 s on one shared H100.", "r²SCAN single point in our DFT code, 3 runs (262 atoms): 82 to 167 s each on 16 vCPUs (AMD EPYC, Intel Xeon).", "r²SCAN relaxation of a reaction's end in our DFT code, 6 runs (262 atoms): 178 to 348 s each on 16 vCPUs (AMD EPYC, Intel Xeon).", "search of the reaction's routes with the learned potential PET-MAD (262 atoms): 1,574 s on 16 vCPUs (AMD EPYC).", "r²SCAN elastic band in our DFT code, 2 runs (262 atoms): 1,695 to 3,012 s each on 32 vCPUs (Intel Xeon).", "HSE06 relaxation in our DFT code (260 atoms): 35 s on one H200.", "HSE06 single point with a search for lower states in our DFT code (260 atoms): 1,199 s on 32 vCPUs (AMD EPYC).", "HSE06 relaxation of a reaction's end in our DFT code, 2 runs (262 atoms): 24 to 27 s each on one H200.", "HSE06 elastic band in our DFT code (262 atoms): 178 s on one H200.", "HSE06 single point with a search for lower states in our DFT code, 3 runs (262 atoms): 59 to 65 s each on one H200.", "HISS single point with a search for lower states in our DFT code, 3 runs (262 atoms): 76 to 97 s each on one H200.", "HISS single point with a search for lower states in our DFT code (260 atoms): 1,479 s on 32 vCPUs (AMD EPYC).", "RPBE single point with a search for lower states in our DFT code, 4 runs (260 to 262 atoms): 93 to 143 s each on 32 vCPUs (AMD EPYC, Intel Xeon).", "r²SCAN+rVV10 single point with a search for lower states in our DFT code, 4 runs (260 to 262 atoms): 111 to 234 s each on 32 vCPUs (AMD EPYC, Intel Xeon).", "r²SCAN displacements of hydrogen in our DFT code, 3 runs (262 atoms): 502 to 786 s each on 16 vCPUs (AMD EPYC, Intel Xeon)."]}